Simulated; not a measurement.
{"formula": "Ag2ICl4", "space_group": "C2/m", "property": "relaxed structure and formation energy", "method": {"name": "r²SCAN+rVV10", "program": "dft", "known_error": "On layered crystals in our tests, it missed measured formation enthalpies by 0.08 eV per atom and volumes by 1.9% on average. Its competing phases and elements may have used any of our builds. Put on one zero, their energies agreed within 0.13 meV per atom in nine of ten, but about one magnetic run in fifty ended in another state."}, "notes": ["The values with spin–orbit coupling rest on a further run, with no atom moved. All the others leave it out.", "The hull is built from a list of measured and predicted phases of these elements, in the same method. Most of those were relaxed by a learned potential and then loosely by DFT, which in a few left the potential's cell as it was.", "In our tests the cohesive energies of 22 transition metals missed by 0.4 eV per atom on average, and a compound carries its elements' errors in proportion.", "The states at the Fermi level are averaged over about 0.1 eV.", "A label such as Ag1 counts that element's sites, in the structure's order.", "The formation energy is relative to fcc Ag, solid I₂ and Cl₂ molecules."], "caution": "Some of these results are doubtful; see the notes after them.", "values": {"formation_energy_eV_per_atom": -0.476, "energy_above_hull_meV_per_atom": 58, "cohesive_energy_eV_per_atom": 2.34, "band_gap_eV": 0.0, "states_at_fermi_level_per_eV_per_atom": 0.71, "unenhanced_sommerfeld_coefficient_mJ_per_K2_per_mol_of_atoms": 1.67, "density_g_per_cm3": 4.18, "volume_Å3_per_atom": 27.5, "magnetic_order": "none", "formation_energy_with_spin_orbit_eV_per_atom": -0.481, "band_gap_with_spin_orbit_eV": 0.0, "states_at_fermi_level_with_spin_orbit_per_eV_per_atom": 0.61, "dimensions_of_bonding": 2, "is_polar": false, "nearest_neighbours_Å": {"I–Cl": 2.49, "Ag–Cl": 2.51}, "neighbours": {"Ag1": "5 Cl (2 at 2.53, 2 at 2.60 and 1 at 2.74 Å) and 1 I at 3.32 Å [AgCl₅I octahedron, angles 81 to 100°]", "Ag2": "7 Cl at 2.51 to 3.30 Å", "I": "2 Cl at 2.49 and 2.59 Å (178° apart) and 1 Ag at 3.32 Å", "Cl1": "3 Ag (2 at 2.51 and 1 at 2.74 Å)", "Cl2": "1 I at 2.49 Å and 3 Ag (2 at 2.87 and 1 at 3.07 Å)", "Cl3": "4 Ag (2 at 2.53, 1 at 2.58 and 1 at 3.30 Å)", "Cl4": "1 I at 2.59 Å and 2 Ag at 2.60 Å"}, "shortest_distances_of_other_pairs_Å": {"Ag–Ag": 3.88}, "lowest_mixture_of_other_formulas": [{"formula": "Ag3Cl4", "space_group": "P-1", "share_of_atoms": 0.667, "formation_energy_eV_per_atom": -0.66, "structure_is_by_analogy": true}, {"formula": "ICl", "space_group": "P2_1/c", "share_of_atoms": 0.238, "formation_energy_eV_per_atom": -0.251, "structure_is_from": "the Materials Project"}, {"formula": "ICl3", "space_group": "P-1", "share_of_atoms": 0.095, "formation_energy_eV_per_atom": -0.355, "structure_is_from": "the Materials Project"}], "energy_above_that_mixture_meV_per_atom": 58}, "structure": {"cell": {"a": 18.167, "b": 3.878, "c": 12.524, "beta": 119.25}, "sites": [["Ag", "4i", 0.1048, 0, 0.2775], ["Ag", "4i", 0.3844, 0, 1.0458], ["I", "4i", 0.3031, 0, 0.3327], ["Cl", "4i", 0.066, 0, 0.8078], ["Cl", "4i", 0.2396, 0, 0.1055], ["Cl", "4i", 0.4113, 0, 0.8616], ["Cl", "4i", 0.3637, 0, 0.5676]], "relaxed_in": "r²SCAN+rVV10", "before_relaxation": {"source": "a calculated one from the Alexandria database", "space_group": "C2/m", "cell": {"a": 21.137, "b": 3.902, "c": 12.781, "beta": 121.38}, "sites": [["Ag", "4i", 0.0712, 0, 0.2625], ["Ag", "4i", 0.3531, 0, 0.9913], ["I", "4i", 0.3399, 0, 0.3616], ["Cl", "4i", 0.0783, 0, 0.8678], ["Cl", "4i", 0.249, 0, 0.1304], ["Cl", "4i", 0.3863, 0, 0.8118], ["Cl", "4i", 0.4325, 0, 0.5916]]}}, "notes_on_the_results": {"notes": ["DFT reaches this structure both by itself and after a learned potential has taken the relaxation's first steps. No distortion of lower symmetry was looked for, except any that an order of spins or orbitals brings, so the crystal may be unstable against one.", "The crystal's relaxation moved far from the starting structure.", "Through its 5 Cl, Ag1 shares edges with 4 Ag, and corners with 2 Ag (Ag–Cl–Ag 127°). Through its 7 Cl, Ag2 shares edges with 7 Ag, and corners with 2 Ag. That count leaves out I.", "The strongest bonds, judged by their lengths, form layers, and the shortest contact between those is Ag–Cl at 3.07 Å.", "No lower state came from starting with parallel or opposed spins.", "By the formula's charges, there are holes on its Ag or its anions, which r²SCAN+rVV10 may spread too far. So the real crystal may have moments or a gap, as most other salts with such holes do in our calculations."]}, "run_times": {"relaxation_and_ground_state": ["The learned potential PET-MAD, first guess at the structure, which DFT may not use (14 atoms): 25 s on 4 vCPUs (Intel Xeon).", "r²SCAN+rVV10 single point, 3 runs (14 atoms): from 14 s (54 k-points, light settings) to 24 s (24 k-points, spin-polarised) on 4 vCPUs (Intel Xeon), summing to 60 s.", "r²SCAN+rVV10 single point, 15 runs (light settings): from 4 s (14 atoms, 54 k-points, spin-polarised) to 28 s (28 atoms, 40 k-points, spin-polarised) on 16 vCPUs, summing to 3.2 min.", "r²SCAN+rVV10 relaxation, 7 runs (14 atoms): from 18 s (48 k-points, spin-polarised, 6 steps) to 2.0 min (96 k-points, spin-polarised, 18 steps) on 16 vCPUs, summing to 5.5 min.", "r²SCAN+rVV10 single point with band energies (14 atoms, 120 k-points, bands at 168 k-points): 19 s on 16 vCPUs (Intel Xeon).", "r²SCAN+rVV10 single point with density of states (14 atoms, 54 k-points, 432-point k-mesh for the density of states): 17 s on 16 vCPUs (Intel Xeon).", "r²SCAN+rVV10+SOC single point with density of states (14 atoms, 54 k-points, 432-point k-mesh for the density of states): 25 s on 16 vCPUs (AMD EPYC).", "Together these used 2.7 vCPU-hours."]}}